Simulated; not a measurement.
{"formula": "Mg6Rh5In", "space_group": "Immm", "property": "Bader charges", "method": {"name": "r²SCAN, with Bader's analysis of the density", "program": "our DFT code", "known_error": "In our tests on over 100 crystals, our DFT code's and VASP's mean charges of an element differed by 0.01 e in the median, and by about 0.3 e at most, in perchlorates, where our DFT code's match a calculation with all the electrons."}, "notes": ["Sites are numbered by element in the order of the structure's list, and are given only where an element's atoms differ by 0.05 e or more.", "A Bader charge is not an oxidation state: in a salt it's usually smaller, and in an alloy it also counts how the atoms share the space.", "Our own script averages the atoms' charges, and gives any maximum of the density on a bond between two like atoms of a non-metal or metalloid to those atoms.", "Electrons between the atoms, as in an electride, count as an atom's unless the density has a maximum there."], "structure": {"cell": {"a": 4.408, "b": 6.466, "c": 13.079}, "sites": [["Mg", "4g", 0, 0.2184, 0], ["Mg", "8l", 0, 0.2674, 0.3239], ["Rh", "2b", 0, 0.5, 0.5], ["Rh", "4i", 0, 0, 0.1699], ["Rh", "4j", 0.5, 0, 0.3491], ["In", "2c", 0.5, 0.5, 0]], "relaxed_in": "r²SCAN", "starting_structure": "a calculated one from the Alexandria database"}, "values": {"mean_charges_e": {"Mg": 1.58, "Rh": -1.79, "In": -0.52}, "charges_of_unlike_sites_e": {"Rh1": -1.83, "Rh2": -1.86, "Rh3": -1.7}, "mean_basin_volumes_Å3": {"Mg": 5.3, "Rh": 26.2, "In": 23.6}}, "ground_state": {"method": "r²SCAN", "program": "our DFT code", "energy_above_hull_meV_per_atom": 6, "magnetic_order": "none"}, "run_times": {"this_property": ["Our DFT code, r²SCAN single point with Bader charges (12 atoms, 480 k-points): 37 s on 4 vCPUs (AMD EPYC)."]}}